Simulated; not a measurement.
{"formula": "PdGeO4", "space_group": "C2/m", "property": "refractive index and optical absorption", "method": {"name": "r²SCAN+rVV10 by independent particles, moved to HSE06's gap, without excitons, local fields, phonons or spin–orbit coupling", "program": "dft", "known_error": "In our tests on 54 crystals with direct gaps over 1.2 eV, it missed the refractive index measured below the gap by 3% on average, while Abbe numbers were about a quarter too high, and absorption near the edge was often only half the measured."}, "notes": ["Local fields would lower the index and the absorption most for light polarised perpendicular to its layers. In our tests on four layered semiconductors, that index less the one within the layers was 0.2 to 0.6 too high, so a large birefringence may be half the real one, and a small one many times too small or of the wrong sign.", "If this gap lies between the filled and the empty d levels of Pd, excitations within that shell can absorb light far below it.", "The onsets share the error of HSE06's gap. We have no test on such crystals, and in our tests on nine compounds of Pd, Pt or Ir without moments, none an oxide, fluoride or chloride, HSE06 missed the measured gap by 0.3 eV on average, either way.", "Coordinates of k are in the reciprocal axes of the conventional cell.", "The remaining notes are on the crystal's structure and ground state.", "In our tests on compounds of Rh, Ir, Pd, Pt or Au with oxygen or a halogen, the gap in r²SCAN+rVV10 was typically 30 to 50% narrower than HSE06's, which may itself be too wide."], "structure": {"cell": {"a": 8.943, "b": 2.937, "c": 5.132, "beta": 101}, "sites": [["Pd", "2a", 0, 0, 0], ["Ge", "2d", 0, 0.5, 0.5], ["O", "4i", 0.1097, 0, 0.3792], ["O", "4i", 0.3891, 0, 0.1441]], "relaxed_in": "r²SCAN+rVV10", "starting_structure": "a calculated one from the Alexandria database"}, "values": {"refractive_index_at_long_wavelengths": 2.4, "electronic_permittivity": 5.78, "refractive_index_at_589_nm": 2.54, "refractive_index_at_589_nm_by_polarisation": {"nearly perpendicular to the bc plane": 2.16, "along b": 2.64, "at 3° from c": 2.77}, "birefringence_at_long_wavelengths": 0.521, "birefringence_at_589_nm": 0.608, "abbe_number": 13, "onset_of_direct_absorption_at_1_per_μm_eV": 3.49, "onset_above_band_gap_eV": 0.38, "onset_of_direct_absorption_at_10_per_μm_eV": 3.73, "direct_absorption_at_589_nm_per_μm": 0, "efficiency_of_an_ideal_solar_cell_0.5_μm_thick_by_direct_absorption_percent": 1.2}, "ground_state": {"method": "r²SCAN+rVV10", "program": "dft", "energy_above_hull_meV_per_atom": 95, "magnetic_order": "none"}, "notes_on_the_results": {"notes": ["Every transition is moved up by 1.29 eV, which makes the least direct gap 3.41 eV, as in HSE06. The band gap in HSE06 is 3.11 eV, and without phonons nothing is absorbed between the two.", "The transition across r²SCAN+rVV10's least direct gap, at the zone-boundary point k = (0, 0, 0.5), is forbidden or nearly so: its Kane energy 2|p|²/m is under 0.01 eV. The first transition at that point whose mean Kane energy is 1 eV or more lies 0.62 eV higher.", "The polarisations' onsets lie close together: their spread, from where one reaches 1 per μm to where all do, is 0.08 eV.", "Up to 10 eV, the mean ε₂, smoothed, has peaks of 7.7 at 4.4 eV and 11 at 5.8 eV.", "Sunlight (AM1.5G) offers 1.3 mA/cm² above the band gap of 3.11 eV, of which a film 500 nm thick on a mirror, with no reflection at its front, absorbs 0.5 by direct transitions. With only the radiative loss of a perfect absorber with that gap, a film's efficiency would be 1.2%. With so indirect a gap a real film also absorbs with a phonon's help, as silicon does, and could be far more efficient."]}, "run_times": {"this_property": ["HSE06 single point with band energies (6 atoms, 128 k-points, bands at 4 k-points): 12 s on 16 vCPUs (AMD EPYC).", "r²SCAN+rVV10 single point with independent-particle optics, 2 runs (6 atoms, 288 k-points): 12 s (1 k-point for the optics, 14 empty bands) and 3.5 min (22 empty bands) on 4 vCPUs (AMD EPYC).", "Together these used 18 vCPU-minutes."]}}